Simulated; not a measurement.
{"formula": "Ba3Sn2P4", "space_group": "P2_1/c", "property": "point defect", "of": {"defect": "Se on P's site", "site": ["P", "4e", 0.0694, 0.6793, 0.1989]}, "method": {"name": "HSE06 supercell at one k-point, with the atoms held where r²SCAN+rVV10 left them after a search in PBEsol, and corrected for its size", "program": "VASP 6.6.1, with our DFT code for the band gap and the permittivities, and pydefect 0.10.1 for the correction"}, "notes": ["Charges from +1 to −1 were calculated, in a supercell of 108 atoms whose images lie 13.1 Å apart. There, at one mean-value k-point, away from Γ, VASP relaxed twelve defect structures with PBEsol, and then, with r²SCAN+rVV10, the best at each charge that the defect held. A relaxation stops, often at its first step in the second functional, once it is predicted to gain under 4 meV more in the first or 8 meV in the second, and that gain is counted. One that runs out of steps may have up to 50 meV left. The size correction (after Kumagai and Oba) uses a static permittivity of 16.8 to 18.2 by axis. Of three sites it is on the one that is lowest at a charge of +1, by 0.61 and 0.65 eV in PBEsol. Its other charges were started only there, and on another site its levels may differ. Of the four sites that P has, only three were calculated.", "VASP then ran HSE06 on four of the defect's structures and on the perfect cell, with the atoms held. Those are the states that were stable in r²SCAN or might become so, and the hybrid hasn't tested any other charge. The valence-band top is the perfect cell's highest level, moved by r²SCAN's step from its k-point to the true top, and the gap of 1.3 eV is HSE06's by our DFT code. These values leave out spin–orbit coupling, which hardly changes the ground state's gap.", "Only the nearest neighbours are listed, so longer bonds may be left out."], "caution": "Some of these results are doubtful; see the notes after them.", "values": {"host_band_gap_eV": 1.34, "stable_charges": [1, 0, -1], "transition_levels": [{"charges": "+1/0", "above_valence_band_eV": 1.33, "below_conduction_band_eV": 0.02, "kind": "shallow donor"}, {"charges": "0/-1", "above_valence_band_eV": 1.34, "below_conduction_band_eV": 0.0}]}, "structure": {"cell": {"a": 7.906, "b": 19.331, "c": 7.878, "beta": 112.82}, "sites": [["Ba", "4e", 0.1813, 0.1955, 0.0515], ["Ba", "4e", 0.233, 0.0614, 0.5481], ["Ba", "4e", 0.2968, 0.688, 0.9302], ["Sn", "4e", 0.2276, 0.5055, 0.5542], ["Sn", "4e", 0.3542, 0.6203, 0.413], ["P", "4e", 0.0268, 0.5571, 0.7099], ["P", "4e", 0.0694, 0.6793, 0.1989], ["P", "4e", 0.4421, 0.1897, 0.8166], ["P", "4e", 0.4688, 0.072, 0.2811]], "relaxed_in": "r²SCAN+rVV10", "starting_structure": "a measured one from the Crystallography Open Database"}, "ground_state": {"method": "r²SCAN+rVV10", "program": "our DFT code", "energy_above_hull_meV_per_atom": 0, "magnetic_order": "none"}, "notes_on_the_results": {"notes": ["As the Fermi level rises through the gap, the defect's charge goes from +1 to 0, then −1. (+1/0) is shallow: no deeper state of its electron was found, and a hydrogen-like model with a calculated band mass of 0.4 free-electron masses binds it by roughly 0.018 eV. (0/−1) lies 1.34 eV above the valence-band top and 0.00 eV below the conduction-band bottom.", "Counting from the valence-band top, the study from r²SCAN+rVV10's energies, in the same gap, has (+1/−1) at 1.28 eV.", "At a charge of +1, it has 1 Sn at 2.68 Å, where P had 1 Sn at 2.50 Å. At a charge of −1, it has 5 Ba at 3.10 to 3.40 Å and 1 Sn at 3.10 Å, where P had 1 Sn at 2.50 Å and 5 Ba at 3.25 to 3.33 Å, and lies 0.5 Å off the site.", "A shallow level's depth isn't the hybrid's own, since the model takes its mass and permittivity from the study in r²SCAN. The level (0/−1) lies so near the conduction-band bottom that the charge −1 may not be stable.", "The remaining notes are on the crystal's structure and ground state.", "At its size, the gap in r²SCAN+rVV10 is typically 20 to 40% too narrow, by our tests, and can be under half the real one."], "on_the_method": {"known_error": "Twenty donors' levels were 0.13 eV from measured ones on average, but the eight deeper than 0.1 eV were 0.3 off and the worst 1.2."}}, "run_times": {"this_property": ["Our DFT code, r²SCAN single point (36 atoms, 10 k-points): 37 s on 4 vCPUs (AMD EPYC).", "Our DFT code, r²SCAN single point (36 atoms, 48 k-points): 29 s on 16 vCPUs (AMD EPYC).", "Our DFT code, r²SCAN single point with band energies, 3 runs (36 atoms, 10 k-points): from 17 s (bands at 10 k-points) to 42 s (bands at 43 k-points) on 16 vCPUs (AMD EPYC), summing to 78 s.", "Our DFT code, HSE06 single point with band energies (36 atoms, 6 k-points, bands at 3 k-points): 5.1 min on 32 vCPUs (AMD EPYC).", "Our DFT code, r²SCAN single point with band energies (36 atoms, 20 k-points, bands at 4 k-points): 21 s on 16 vCPUs (AMD EPYC).", "Our DFT code, r²SCAN DFPT Γ-point phonons, permittivity and Born charges with their ground state (36 atoms, 24 k-points, further k-points of its own for the field's response): 8.5 min on 16 vCPUs (AMD EPYC).", "pydefect, finite-size charge corrections, 28 runs: 2 to 11 s each on 4 vCPUs (AMD EPYC), summing to 2.2 min.", "Its runs, timed or not, include those on the perfect crystal, and the semilocal search for the defect's structures."]}}